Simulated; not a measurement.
{"formula": "Na3Pr2TbTe6", "space_group": "C2/m", "property": "refractive index and optical absorption", "method": {"name": "r²SCAN+rVV10 by independent particles, moved to HSE06's gap, without excitons, local fields, phonons or spin–orbit coupling", "program": "our DFT code", "known_error": "We have no test with 4f electrons held in the core, and in our tests on 54 other crystals with direct gaps over 1.2 eV, it missed the refractive index measured below the gap by 3% on average."}, "notes": ["If p, d or f levels of Te form a band edge, spin–orbit coupling mixes them, which can brighten a weak or forbidden transition, though not one that parity forbids. The 4f electrons of Pr and Tb are held in the core, so every transition from or to them is missing, and the real crystal can absorb light below these onsets.", "The onsets share the error of HSE06's gap. In our tests on six semiconductors with 4f electrons in the core, HSE06's gap was narrower than the measured one, mostly an edge of absorption, by 0.35 eV on average and by up to 0.6.", "Coordinates of k are in the reciprocal axes of the conventional cell.", "The remaining notes are on the crystal's structure and ground state.", "Pr and Tb are calculated as trivalent, with their 4f electrons held in the core, so those moments and levels are left out. Their PAW files are pslibrary's, regenerated with an added f projector that was set by agreement with VASP.", "The gap in r²SCAN+rVV10 is typically 20 to 30% too narrow, by our tests.", "With spin–orbit coupling a gap in r²SCAN+rVV10 is usually too narrow, so it needn't be nearer the real one than the gap without.", "The ground state's values with spin–orbit coupling are our DFT code's without it, plus the changes that VASP finds in r²SCAN, since our DFT code can't add it with our PAW files that hold 4f electrons in the core."], "caution": "Some of these results are doubtful; see the notes after them.", "values": {"refractive_index_at_long_wavelengths": 2.64, "electronic_permittivity": 6.98, "refractive_index_at_589_nm": 3.03, "refractive_index_at_589_nm_by_polarisation": {"perpendicular to the ab plane": 2.81, "along b": 3.13, "along a": 3.13}, "birefringence_at_long_wavelengths": 0.173, "birefringence_at_589_nm": 0.325, "abbe_number": null, "onset_of_direct_absorption_at_1_per_μm_eV": 2.69, "onset_above_band_gap_eV": 0.96, "onset_of_direct_absorption_at_10_per_μm_eV": 2.77, "direct_absorption_at_589_nm_per_μm": 0, "efficiency_of_an_ideal_solar_cell_0.5_μm_thick_by_direct_absorption_percent": 5.9}, "structure": {"cell": {"a": 7.795, "b": 13.502, "c": 7.877, "beta": 109.27}, "sites": [["Na", "2a", 0, 0, 0], ["Na", "4g", 0, 0.3308, 0], ["Pr", "4h", 0, 0.1663, 0.5], ["Tb", "2d", 0, 0.5, 0.5], ["Te", "4i", 0.256, 0, 0.742], ["Te", "8j", 0.2431, 0.3374, 0.742]], "relaxed_in": "r²SCAN+rVV10", "starting_structure": "a calculated one from the Alexandria database"}, "ground_state": {"method": "r²SCAN+rVV10", "program": "our DFT code", "energy_above_hull_meV_per_atom": 2, "magnetic_order_without_4f_moments": "none"}, "notes_on_the_results": {"notes": ["Every transition is moved up by 0.38 eV, which makes the least direct gap 2.29 eV, as in HSE06. The band gap in HSE06 is 1.72 eV, and without phonons nothing is absorbed between the two.", "The transition across r²SCAN+rVV10's least direct gap, at the zone-boundary point k = (0.5, 0.5, −0.5), is forbidden or nearly so: its Kane energy 2|p|²/m is under 0.01 eV. The first transition at that point whose mean Kane energy is 1 eV or more lies 0.44 eV higher.", "Direct absorption that is under 1 per μm, but can still matter in a thick piece, begins at the least direct gap of 2.29 eV.", "The polarisations' onsets lie close together: their spread, from where one reaches 1 per μm to where all do, is 0.05 eV.", "Up to 9 eV, the mean ε₂, smoothed by 0.1 eV, has peaks of 15 at 3.0 eV and 11 at 5.2 eV.", "The mean index rises by 0.5775 from 656 to 486 nm, for an Abbe number of 3.5, which doesn't count, since the crystal absorbs at or near those wavelengths.", "Sunlight (AM1.5G) offers 21.8 mA/cm² above the band gap of 1.72 eV, of which a film 500 nm thick on a mirror, with no reflection at its front, absorbs 4.7 by direct transitions. With only the radiative loss of a perfect absorber with that gap, a film's efficiency would be 5.9%. With so indirect a gap a real film also absorbs with a phonon's help, as silicon does, and could be far more efficient.", "Spin–orbit coupling, which is left out, narrows the least direct gap by an estimated 0.10 eV, and may move the onsets by as much.", "The remaining notes are on the crystal's structure and ground state.", "The ground state's band edges weren't searched for again with spin–orbit coupling, so its gap with that may be too wide."]}, "run_times": {"this_property": ["Our DFT code, HSE06 single point with band energies (12 atoms, 36 k-points, bands at 6 k-points): 4.9 min on 16 vCPUs (Intel Xeon).", "Our DFT code, r²SCAN+rVV10 single point with independent-particle optics (12 atoms, 36 k-points, 161 bands, k·p interpolation between the k-points): 3.0 min on 4 vCPUs (Intel Xeon).", "Our DFT code, r²SCAN+rVV10 single point with independent-particle optics (12 atoms, 36 k-points, 1 k-point for the optics, 39 empty bands): 51 s on 4 vCPUs (Intel Xeon).", "Together these used 94 vCPU-minutes."]}}